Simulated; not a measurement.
{"formula": "Sr4BiSbO", "space_group": "I4mm", "property": "refractive index and optical absorption", "method": {"name": "r²SCAN+rVV10 by independent particles, moved to HSE06's gap, without excitons, local fields, phonons or spin–orbit coupling", "program": "dft", "known_error": "In our tests on 54 crystals with direct gaps over 1.2 eV, it missed the refractive index measured below the gap by 3% on average, while Abbe numbers were about a quarter too high, and absorption near the edge was often only half the measured."}, "notes": ["If p, d or f levels of Bi and Sb form a band edge, spin–orbit coupling mixes them, which can shrink the spread between polarisations.", "The onsets share the error of HSE06's gap. In our tests on 56 compounds of Tl, Pb or Bi, HSE06 without spin–orbit coupling missed the measured gap by 0.5 eV on average, and was usually too wide.", "Coordinates of k are in the reciprocal axes of the conventional cell.", "The remaining notes are on the crystal's structure and ground state.", "Without spin–orbit coupling, the gap in r²SCAN+rVV10 of a compound of Pb, Bi or Po can be far wider than the real one, as it is in PbTe and Bi₂Te₃.", "With spin–orbit coupling a gap in r²SCAN+rVV10 is usually too narrow, so it needn't be nearer the real one than the gap without."], "caution": "Some of these results are doubtful; see the notes after them.", "structure": {"cell": {"a": 4.967, "c": 17.503}, "sites": [["Sr", "2a", 0, 0, 0], ["Sr", "2a", 0, 0, 0.3391], ["Sr", "4b", 0, 0.5, 0.1612], ["Bi", "2a", 0, 0, 0.8021], ["Sb", "2a", 0, 0, 0.5263], ["O", "2a", 0, 0, 0.1493]], "relaxed_in": "r²SCAN+rVV10", "starting_structure": "a calculated one, made by putting other elements into a structure from the Materials Project or the Crystallography Open Database and relaxing it with the learned potential PET-OMat"}, "values": {"refractive_index_at_long_wavelengths": 2.76, "electronic_permittivity": 7.63, "refractive_index_at_589_nm": 3.3, "refractive_index_at_589_nm_by_polarisation": {"across c": 3.34, "along c": 3.22}, "birefringence_at_long_wavelengths": 0.074, "birefringence_at_589_nm": 0.12, "abbe_number": null, "onset_of_direct_absorption_at_1_per_μm_eV": 1.66, "onset_above_band_gap_eV": 0.14, "onset_of_direct_absorption_at_10_per_μm_eV": 2.29, "direct_absorption_at_589_nm_per_μm": 7.3, "efficiency_of_an_ideal_solar_cell_0.5_μm_thick_by_direct_absorption_percent": 26.1}, "ground_state": {"method": "r²SCAN+rVV10", "program": "dft", "energy_above_hull_meV_per_atom": 0, "magnetic_order": "none"}, "notes_on_the_results": {"notes": ["Every transition is moved up by 0.24 eV, which makes the least direct gap 1.65 eV, as in HSE06. The band gap in HSE06 is 1.52 eV, and without phonons nothing is absorbed between the two.", "The transition across r²SCAN+rVV10's least direct gap, at the zone-boundary point k = (0, 0, 1), is allowed: its Kane energy 2|p|²/m is 4.47 eV, as a mean over polarisations (6.7 across c and 0.00 along c). That is summed over the 2 transitions within about 0.03 eV of the lowest.", "Some polarisation reaches 1 per μm at 1.65 eV, and at 2.23 eV all of them do, a spread of 0.58 eV. By axis, it is first reached at 1.65 eV across c and 2.23 eV along c.", "Up to 9 eV, the mean ε₂, smoothed, has a peak of 13 at 3.4 eV.", "Light of 589 nm lies above the direct gap, so the index there is the real part of a complex one, which we haven't tested and which can change fast with the wavelength. The mean index rises by 0.2919 from 656 to 486 nm, for an Abbe number of 7.9, which doesn't count, since the crystal absorbs at or near those wavelengths.", "Sunlight (AM1.5G) offers 28.3 mA/cm² above the band gap of 1.52 eV, of which a film 500 nm thick on a mirror, with no reflection at its front, absorbs 23.3 by direct transitions. With only the radiative loss of a perfect absorber with that gap, a film's efficiency would be 26.1%.", "Spin–orbit coupling, which is left out, narrows the least direct gap by 0.42 eV, and may move the onsets by as much. The absorption at 589 nm could then be much stronger. A solar cell's efficiency could be far from this one."]}, "run_times": {"this_property": ["HSE06 single point (7 atoms, 64 k-points): 12 s on 16 vCPUs (AMD EPYC).", "r²SCAN+rVV10 single point with independent-particle optics, 2 runs (7 atoms, 72 k-points): 21 s (1 k-point for the optics, 32 empty bands) and 79 s (59 empty bands) on 4 vCPUs (AMD EPYC).", "Together these used 9.9 vCPU-minutes."]}}